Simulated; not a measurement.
{"formula": "NbVO4", "space_group": "P2/c", "property": "electric field gradients and quadrupole couplings", "method": {"name": "r²SCAN+U (U = 1 eV on V)", "program": "dft", "known_error": "In our tests on 74 crystals, none a known magnet or with a U, 83 quadrupole couplings lay typically 10% from the measured ones, but small ones can be far off, and in four salts with nearly degenerate d orbitals Fe's Mössbauer splittings were mostly 1.6 to 3 times too large."}, "notes": ["The gradients are for atoms at rest. Vzz is the tensor's principal value of largest size. A coupling is the size of eQVzz/h, for the isotope's tabulated quadrupole moment Q (Stone, IAEA, INDC(NDS)-0833, 2021). A site's number counts its element's sites in the structure's order.", "The gradients are those of the magnetic state, whose order, uneven filling of the orbitals or slight distortion can give a site a gradient or an asymmetry that the structure's symmetry forbids. Where it makes a site's atoms differ, the largest is given. An NQR line leaves out the hyperfine field of that order, which would split it.", "The remaining notes are on the crystal's structure and ground state.", "In our tests on oxides, the gap in r²SCAN with a U missed measured ones by 0.5 eV on average, and was about as often too wide as too narrow.", "r²SCAN+U can choose the wrong magnetic order, or give one to a crystal that really has none."], "caution": "The crystal's structure or ground state is in some doubt; see the notes after the results.", "values": {"sites": {"Nb": {"Vzz_1e21_V_per_m2": 8.15, "asymmetry": 0.16, "Vzz_axis": "along b", "isotope": "93Nb", "quadrupole_coupling_size_MHz": 63.1, "highest_NQR_line_MHz": 10.5}, "V": {"Vzz_1e21_V_per_m2": -7.91, "asymmetry": 0.1, "isotope": "51V", "quadrupole_coupling_size_MHz": 9.95, "highest_NQR_line_MHz": 2.13}, "O1": {"Vzz_1e21_V_per_m2": 3.21, "asymmetry": 0.73, "isotope": "17O", "quadrupole_coupling_size_MHz": 1.99, "highest_NQR_line_MHz": 0.549}, "O2": {"Vzz_1e21_V_per_m2": -2.27, "asymmetry": 0.43, "isotope": "17O", "quadrupole_coupling_size_MHz": 1.41, "highest_NQR_line_MHz": 0.408}}}, "structure": {"cell": {"a": 4.655, "b": 5.588, "c": 5.044, "beta": 91.82}, "sites": [["Nb", "2e", 0, 0.1814, 0.25], ["V", "2f", 0.5, 0.6566, 0.25], ["O", "4g", 0.2245, 0.1164, 0.5816], ["O", "4g", 0.2696, 0.3831, 0.0891]], "relaxed_in": "r²SCAN+U (U = 1 eV on V)", "starting_structure": "a calculated one from the Open Quantum Materials Database"}, "ground_state": {"method": "r²SCAN+U", "program": "dft", "energy_above_hull_meV_per_atom": 0, "magnetic_order": "antiferromagnetic"}, "notes_on_the_results": {"notes": ["By Löwdin's projections, Nb's d orbitals hold 3.00 electrons, and dxy + dx²−y² − (dxz + dyz)/2 − dz² is +0.06, with z along the axis of Vzz. These counts move charge from anions to cations, so they compare only between sites with like neighbours, and to about 0.03 electron. A positive imbalance makes Vzz more positive, but uneven p orbitals, which aren't counted, often outweigh it.", "The remaining notes are on the crystal's structure and ground state.", "The electrons with a U may settle in several states, and this is the lowest that a search found in this cell."]}, "run_times": {"this_property": ["r²SCAN+U single point with electric field gradients (24 atoms, 150 k-points, spin-polarised): 26 s on 16 vCPUs (AMD EPYC).", "r²SCAN+U single point (24 atoms, 150 k-points, spin-polarised): 26 s on 16 vCPUs (AMD EPYC).", "Together these used 14 vCPU-minutes."]}}